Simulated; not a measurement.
{"formula": "Ge2SiSe6", "space_group": "C2/c", "property": "infrared spectrum", "method": {"name": "r²SCAN+rVV10, from the harmonic vibrations at Γ and the Born charges, with the response to a field in r²SCAN", "program": "dft", "known_error": "In our tests of r²SCAN on 200 measured infrared and Raman lines of 41 crystals, half of the frequencies were within 1.6% and nine in ten within 7%, soft ones worst, but no intensity was compared with a measurement."}, "notes": ["By symmetry, the optical modes are 13Ag + 14Bg, seen in Raman spectra alone; and 12Au + 12Bu, seen in infrared spectra alone.", "Only a few kinds of bond are examined in naming a mode's motion, so it may also stretch others.", "The lines are at their harmonic, transverse frequencies. Stability away from Γ wasn't calculated. Intensities are areas, averaged over directions and for a mole of the formula as it's written. A relative one has the largest as 100, and is null where symmetry forbids the line. Brackets give the direction of the field that is absorbed. Only the main shares of the kinetic energy are given.", "The remaining notes are on the crystal's structure and ground state.", "The gap in r²SCAN+rVV10 is typically 20 to 30% too narrow, by our tests."], "structure": {"cell": {"a": 13.059, "b": 13.3, "c": 6.125, "beta": 115.54}, "sites": [["Ge", "8f", 0.2129, 0.0855, 0.3694], ["Si", "4e", 0, 0.301, 0.25], ["Se", "8f", 0.0974, 0.4013, 0.5819], ["Se", "8f", 0.1134, 0.2216, 0.1092], ["Se", "8f", 0.1529, 0.0737, 0.6799]], "relaxed_in": "r²SCAN+rVV10", "starting_structure": "a calculated one from the Alexandria database"}, "values": {"infrared_active_lines": 24, "strongest_line_cm-1": 245, "its_intensity_km_per_mol": 436, "total_intensity_km_per_mol": 2226, "highest_polar_longitudinal_frequency_cm-1": 481, "lines": [{"frequency_cm-1": 29, "symmetry": "Ag", "relative_intensity": null, "raman_active": true, "kinetic_energy": "Se 85%"}, {"frequency_cm-1": 37, "symmetry": "Bg", "relative_intensity": null, "raman_active": true, "kinetic_energy": "Se 92%"}, {"frequency_cm-1": 48, "symmetry": "Bu (⊥ b)", "relative_intensity": 0, "raman_active": false, "kinetic_energy": "Se 98%"}, {"frequency_cm-1": 49, "symmetry": "Ag", "relative_intensity": null, "raman_active": true, "kinetic_energy": "Se 66%, Ge 34%"}, {"frequency_cm-1": 49, "symmetry": "Bg", "relative_intensity": null, "raman_active": true, "kinetic_energy": "Se 86%"}, {"frequency_cm-1": 54, "symmetry": "Au (∥ b)", "relative_intensity": 0, "raman_active": false, "kinetic_energy": "Se 95%"}, {"frequency_cm-1": 64, "symmetry": "Bg", "relative_intensity": null, "raman_active": true, "kinetic_energy": "Se 77%, Ge 22%"}, {"frequency_cm-1": 68, "symmetry": "Bu (⊥ b)", "relative_intensity": 1, "raman_active": false, "kinetic_energy": "Se 97%"}, {"frequency_cm-1": 69, "symmetry": "Au (∥ b)", "relative_intensity": 1, "raman_active": false, "kinetic_energy": "Se 95%"}, {"frequency_cm-1": 70, "symmetry": "Ag", "relative_intensity": null, "raman_active": true, "kinetic_energy": "Se 92%"}, {"frequency_cm-1": 77, "symmetry": "Bg", "relative_intensity": null, "raman_active": true, "kinetic_energy": "Se 97%"}, {"frequency_cm-1": 80, "symmetry": "Au (∥ b)", "relative_intensity": 5, "raman_active": false, "kinetic_energy": "Se 85%"}, {"frequency_cm-1": 81, "symmetry": "Bu (⊥ b)", "relative_intensity": 4, "raman_active": false, "kinetic_energy": "Se 83%"}, {"frequency_cm-1": 82, "symmetry": "Bg", "relative_intensity": null, "raman_active": true, "kinetic_energy": "Se 85%"}, {"frequency_cm-1": 86, "symmetry": "Ag", "relative_intensity": null, "raman_active": true, "kinetic_energy": "Se 93%"}, {"frequency_cm-1": 91, "symmetry": "Bu (⊥ b)", "relative_intensity": 7, "raman_active": false, "kinetic_energy": "Se 71%, Ge 23%"}, {"frequency_cm-1": 96, "symmetry": "Au (∥ b)", "relative_intensity": 0, "raman_active": false, "kinetic_energy": "Se 74%, Ge 25%"}, {"frequency_cm-1": 102, "symmetry": "Ag", "relative_intensity": null, "raman_active": true, "kinetic_energy": "Se 75%, Ge 20%"}, {"frequency_cm-1": 103, "symmetry": "Bg", "relative_intensity": null, "raman_active": true, "kinetic_energy": "Se 56%, Ge 43%"}, {"frequency_cm-1": 106, "symmetry": "Bu (⊥ b)", "relative_intensity": 1, "raman_active": false, "kinetic_energy": "Se 56%, Ge 44%"}, {"frequency_cm-1": 107, "symmetry": "Ag", "relative_intensity": null, "raman_active": true, "kinetic_energy": "Se 57%, Ge 42%"}, {"frequency_cm-1": 117, "symmetry": "Bg", "relative_intensity": null, "raman_active": true, "kinetic_energy": "Se 64%, Ge 33%"}, {"frequency_cm-1": 130, "symmetry": "Ag", "relative_intensity": null, "raman_active": true, "kinetic_energy": "Se 85%"}, {"frequency_cm-1": 131, "symmetry": "Au (∥ b)", "relative_intensity": 0, "raman_active": false, "kinetic_energy": "Se 59%, Ge 41%"}, {"frequency_cm-1": 149, "symmetry": "Bu (⊥ b)", "relative_intensity": 0, "raman_active": false, "kinetic_energy": "Se 87%"}, {"frequency_cm-1": 149, "symmetry": "Au (∥ b)", "relative_intensity": 2, "raman_active": false, "kinetic_energy": "Se 77%"}, {"frequency_cm-1": 158, "symmetry": "Bg", "relative_intensity": null, "raman_active": true, "kinetic_energy": "Se 79%"}, {"frequency_cm-1": 187, "symmetry": "Ag", "relative_intensity": null, "raman_active": true, "kinetic_energy": "Se 98%"}, {"frequency_cm-1": 194, "symmetry": "Bu (⊥ b)", "relative_intensity": 2, "raman_active": false, "kinetic_energy": "Se 98%"}, {"frequency_cm-1": 201, "symmetry": "Bg", "relative_intensity": null, "raman_active": true, "kinetic_energy": "Se 97%", "motion": "stretches Ge–Se"}, {"frequency_cm-1": 203, "symmetry": "Au (∥ b)", "relative_intensity": 1, "raman_active": false, "kinetic_energy": "Se 96%"}, {"frequency_cm-1": 213, "symmetry": "Au (∥ b)", "relative_intensity": 0, "raman_active": false, "kinetic_energy": "Se 96%"}, {"frequency_cm-1": 224, "symmetry": "Ag", "relative_intensity": null, "raman_active": true, "kinetic_energy": "Se 97%"}, {"frequency_cm-1": 245, "symmetry": "Bu (⊥ b)", "relative_intensity": 100, "raman_active": false, "kinetic_energy": "Ge 51%, Se 49%", "motion": "stretches Ge–Se"}, {"frequency_cm-1": 248, "symmetry": "Ag", "relative_intensity": null, "raman_active": true, "kinetic_energy": "Se 53%, Ge 47%", "motion": "stretches Ge–Se"}, {"frequency_cm-1": 257, "symmetry": "Bg", "relative_intensity": null, "raman_active": true, "kinetic_energy": "Se 53%, Ge 46%", "motion": "stretches Ge–Se"}, {"frequency_cm-1": 258, "symmetry": "Ag", "relative_intensity": null, "raman_active": true, "kinetic_energy": "Ge 53%, Se 47%", "motion": "stretches Ge–Se"}, {"frequency_cm-1": 259, "symmetry": "Bu (⊥ b)", "relative_intensity": 53, "raman_active": false, "kinetic_energy": "Ge 53%, Se 47%", "motion": "stretches Ge–Se"}, {"frequency_cm-1": 263, "symmetry": "Au (∥ b)", "relative_intensity": 45, "raman_active": false, "kinetic_energy": "Ge 53%, Se 47%", "motion": "stretches Ge–Se"}, {"frequency_cm-1": 269, "symmetry": "Bg", "relative_intensity": null, "raman_active": true, "kinetic_energy": "Ge 57%, Se 42%", "motion": "stretches Ge–Se"}, {"frequency_cm-1": 273, "symmetry": "Au (∥ b)", "relative_intensity": 48, "raman_active": false, "kinetic_energy": "Ge 53%, Se 46%", "motion": "stretches Ge–Se"}, {"frequency_cm-1": 292, "symmetry": "Bg", "relative_intensity": null, "raman_active": true, "kinetic_energy": "Ge 61%, Se 39%", "motion": "stretches Ge–Se"}, {"frequency_cm-1": 298, "symmetry": "Bu (⊥ b)", "relative_intensity": 40, "raman_active": false, "kinetic_energy": "Ge 62%, Se 37%", "motion": "stretches Ge–Se"}, {"frequency_cm-1": 298, "symmetry": "Au (∥ b)", "relative_intensity": 2, "raman_active": false, "kinetic_energy": "Ge 61%, Se 39%", "motion": "stretches Ge–Se"}, {"frequency_cm-1": 303, "symmetry": "Ag", "relative_intensity": null, "raman_active": true, "kinetic_energy": "Ge 61%, Se 37%", "motion": "stretches Ge–Se"}, {"frequency_cm-1": 375, "symmetry": "Bg", "relative_intensity": null, "raman_active": true, "kinetic_energy": "Si 81%, Se 17%", "motion": "stretches Si–Se"}, {"frequency_cm-1": 380, "symmetry": "Bu (⊥ b)", "relative_intensity": 79, "raman_active": false, "kinetic_energy": "Si 82%", "motion": "stretches Si–Se"}, {"frequency_cm-1": 380, "symmetry": "Ag", "relative_intensity": null, "raman_active": true, "kinetic_energy": "Si 80%, Se 17%", "motion": "stretches Si–Se"}, {"frequency_cm-1": 387, "symmetry": "Au (∥ b)", "relative_intensity": 60, "raman_active": false, "kinetic_energy": "Si 80%, Se 18%", "motion": "stretches Si–Se"}, {"frequency_cm-1": 460, "symmetry": "Bg", "relative_intensity": null, "raman_active": true, "kinetic_energy": "Si 84%", "motion": "stretches Si–Se"}, {"frequency_cm-1": 472, "symmetry": "Bu (⊥ b)", "relative_intensity": 57, "raman_active": false, "kinetic_energy": "Si 84%, Se 15%", "motion": "stretches Si–Se"}]}, "ground_state": {"method": "r²SCAN+rVV10", "program": "dft", "energy_above_hull_meV_per_atom": 51, "magnetic_order": "none"}, "notes_on_the_results": {"notes": ["The Born charges, as means over directions and each element's atoms, are 2.89 for Ge, 2.82 for Si and −1.43 for Se. A line's dipole needn't follow from the mean Born charges, since their principal values run from 2.20 to 3.39 for Si and from −2.96 to −0.68 for Se."]}, "run_times": {"this_property": ["r²SCAN+rVV10 finite-difference Γ-point phonons with their ground state (18 atoms, 45 k-points): 14 s on one H100 GPU.", "r²SCAN DFPT permittivity and Born charges with their ground state (18 atoms, 45 k-points, further k-points of its own for the field's response): 2.8 min on 4 vCPUs (AMD EPYC 9R45).", "Together these used 11 vCPU-minutes and 14 s of an H100."]}}